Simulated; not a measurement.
{"formula": "In6MoO12", "space_group": "R-3", "property": "phonon spectrum", "method": {"name": "harmonic phonons by finite displacements in r²SCAN", "program": "The DFT code for the forces and phonopy 4.13 for the interpolation, with our own scripts for the force constants and sums", "known_error": "In our tests of r²SCAN on insulators without moments, the highest optical frequency at Γ, without any longitudinal shift, was typically 1.3% from the measured one (91 crystals) and the entropy at 298 K 1.2% (62), with nine in ten within about 6 and 4%, but one soft polar mode was 30% too low."}, "notes": ["The force constants are from frozen waves at 4 distinct wavevectors, on a superlattice that is at least 12 Å across.", "The LO–TO splitting is from Born charges and ε∞ found by perturbation theory with r²SCAN.", "The sums over the modes are given whether or not the crystal survives to each temperature, and leave out anharmonicity and thermal expansion.", "An instability between the calculated wavevectors could be missed, as could a weak one to a uniform strain.", "The Debye temperature is that of a Debye spectrum with the same mean frequency, and can lie far from the usual one, which rests on the sound waves.", "The dispersion's lines are in the reciprocal axes of the conventional cell, and run from Γ up to the wave that doubles the primitive cell. A point with * is interpolated, which is least sure for the lowest branches, and can make a real mode imaginary. At ζ = 0 the longitudinal modes have their shift for that direction.", "Wavevectors q are in the reciprocal axes of the conventional cell. After ≡ comes the shortest equivalent one.", "The remaining notes are on the crystal's structure and ground state.", "The gap in r²SCAN is typically 20 to 30% too narrow, by our tests."], "caution": "Some of these results are doubtful; see the notes after them.", "structure": {"cell": {"a": 9.508, "c": 8.951}, "sites": [["In", "18f", 0.0336, 0.2497, 0.6445], ["Mo", "3a", 0, 0, 0], ["O", "18f", 0.0172, 0.1768, 0.8814], ["O", "18f", 0.0195, 0.2187, 0.3946]], "relaxed_in": "r²SCAN", "starting_structure": "a calculated one from the Alexandria database"}, "values": {"has_imaginary_modes": null, "highest_frequency_cm-1": 785, "optical_frequencies_at_gamma_cm-1": [68, 68, 96, 96, 97, 121, 129, 133, 133, 137, 137, 178, 178, 181, 187, 201, 201, 208, 227, 230, 256, 256, 265, 265, 288, 311, 311, 338, 338, 341, 357, 357, 372, 403, 409, 409, 450, 450, 453, 488, 490, 490, 504, 551, 551, 568, 568, 588, 588, 622, 625, 670, 670, 783], "frequencies_at_zone_boundary_cm-1": {"q = (1/2, 0, 1/2)": [12, 75, 79, 81, 92, 97, 98, 100, 115, 124, 129, 139, 144, 151, 157, 176, 179, 192, 196, 209, 226, 230, 245, 251, 253, 263, 269, 291, 319, 321, 347, 349, 359, 361, 387, 391, 404, 408, 420, 423, 448, 460, 484, 493, 515, 521, 540, 552, 584, 586, 603, 609, 619, 660, 667, 702, 783], "q = (0, 1/2, 1) ≡ (1/2, 1/2, 0)": [57, 59, 75, 81, 95, 101, 107, 111, 113, 128, 131, 133, 145, 156, 159, 164, 181, 195, 202, 208, 215, 226, 230, 242, 251, 256, 285, 313, 325, 337, 339, 341, 348, 349, 367, 380, 411, 418, 422, 438, 452, 459, 478, 481, 498, 521, 536, 537, 593, 603, 604, 611, 637, 658, 663, 705, 784], "q = (0, 0, 3/2) ≡ (0, 1, 1/2)": [60, 60, 68, 89, 97, 107, 107, 112, 112, 130, 130, 139, 141, 141, 169, 169, 175, 175, 175, 202, 214, 220, 251, 251, 265, 267, 267, 306, 306, 331, 331, 338, 340, 352, 352, 389, 416, 418, 418, 444, 457, 457, 457, 457, 494, 530, 530, 567, 571, 571, 617, 647, 660, 660, 675, 675, 783]}, "dispersion_cm-1": {"(ζ, 0, 0)": {"ζ = 0": [0, 0, 0, 68, 96, 96, 97, 114, 121, 129, 133, 133, 137, 175, 178, 181, 187, 201, 201, 207, 213, 227, 230, 256, 258, 265, 265, 288, 311, 338, 338, 341, 346, 357, 372, 401, 403, 409, 409, 450, 450, 453, 488, 490, 504, 536, 551, 551, 568, 586, 588, 622, 625, 670, 670, 695, 783], "ζ = 3/4*": [56, 72, 74, 85, 95, 103, 105, 112, 114, 127, 135, 140, 145, 152, 162, 168, 181, 189, 198, 199, 209, 232, 238, 240, 254, 274, 287, 305, 314, 328, 339, 342, 351, 358, 361, 380, 400, 413, 429, 449, 454, 456, 470, 477, 498, 525, 535, 562, 575, 590, 605, 625, 630, 653, 678, 699, 783], "ζ = 3/2": [57, 59, 75, 81, 95, 101, 107, 111, 113, 128, 131, 133, 145, 156, 159, 164, 181, 195, 202, 208, 215, 226, 230, 242, 251, 256, 285, 313, 325, 337, 339, 341, 348, 349, 367, 380, 411, 418, 422, 438, 452, 459, 478, 481, 498, 521, 536, 537, 593, 603, 604, 611, 637, 658, 663, 705, 784]}, "(ζ, ζ, 0)": {"ζ = 0": [0, 0, 0, 68, 96, 96, 97, 114, 121, 129, 133, 133, 137, 175, 178, 181, 187, 201, 201, 207, 213, 227, 230, 256, 258, 265, 265, 288, 311, 338, 338, 341, 346, 357, 372, 401, 403, 409, 409, 450, 450, 453, 488, 490, 504, 536, 551, 551, 568, 586, 588, 622, 625, 670, 670, 695, 783], "ζ = 1/3*": [43, 60, 74, 81, 98, 101, 105, 107, 115, 120, 135, 138, 146, 149, 163, 169, 178, 194, 203, 209, 218, 224, 231, 242, 254, 260, 284, 305, 319, 323, 334, 345, 351, 357, 375, 394, 405, 413, 424, 440, 444, 465, 473, 489, 500, 519, 532, 547, 589, 599, 601, 613, 633, 659, 665, 703, 785], "ζ = 1/2": [57, 59, 75, 81, 95, 101, 107, 111, 113, 128, 131, 133, 145, 156, 159, 164, 181, 195, 202, 208, 215, 226, 230, 242, 251, 256, 285, 313, 325, 337, 339, 341, 348, 349, 367, 380, 411, 418, 422, 438, 452, 459, 478, 481, 498, 521, 536, 537, 593, 603, 604, 611, 637, 658, 663, 705, 784]}, "(0, 0, ζ)": {"ζ = 0": [0, 0, 0, 68, 68, 96, 96, 100, 121, 129, 133, 133, 137, 137, 178, 178, 181, 188, 201, 201, 208, 227, 232, 256, 256, 265, 265, 311, 311, 338, 338, 341, 357, 357, 371, 402, 409, 409, 450, 450, 453, 456, 488, 490, 490, 551, 551, 568, 568, 573, 588, 588, 625, 670, 670, 687, 783], "ζ = 3/4*": [70, 70, 78, 90, 90, 93, 105, 105, 123, 123, 123, 138, 138, 154, 161, 183, 183, 186, 191, 210, 210, 235, 239, 239, 273, 279, 279, 316, 316, 333, 333, 333, 356, 357, 357, 390, 400, 400, 438, 457, 457, 462, 471, 471, 499, 542, 542, 566, 566, 577, 615, 616, 616, 650, 688, 688, 781], "ζ = 3/2": [60, 60, 68, 89, 97, 107, 107, 112, 112, 130, 130, 139, 141, 141, 169, 169, 175, 175, 175, 202, 214, 220, 251, 251, 265, 267, 267, 306, 306, 331, 331, 338, 340, 352, 352, 389, 416, 418, 418, 444, 457, 457, 457, 457, 494, 530, 530, 567, 571, 571, 617, 647, 660, 660, 675, 675, 783]}}, "density_of_states": {"bin_width_cm-1": 40, "percent_of_modes": [1, 5, 10, 9, 8, 7, 7, 4, 8, 4, 6, 6, 4, 4, 4, 5, 4, 2, 0, 2]}, "mean_frequency_cm-1": 332, "mean_frequency_by_element_cm-1": {"In": 164, "Mo": 246, "O": 423}, "debye_temperature_of_the_mean_frequency_K": 636, "widest_gap_cm-1": 76, "branch_groups": [{"branches": 56, "range_cm-1": [0, 705], "kinetic_energy_percent": {"O": 63, "In": 32}}, {"branches": 1, "range_cm-1": [781, 785], "kinetic_energy_percent": {"O": 100}}], "zero_point_energy_meV_per_atom": 61.7, "vibrational_free_energy_meV_per_atom": {"50 K": 61, "100 K": 59, "200 K": 49, "298 K": 30, "600 K": -63, "1000 K": -242}, "vibrational_entropy_J_per_K_mol_atoms": {"50 K": 1.7, "100 K": 5.9, "200 K": 14.4, "298 K": 21.5, "600 K": 36.7, "1000 K": 49.0}, "isochoric_heat_capacity_J_per_K_mol_atoms": {"50 K": 3.6, "100 K": 8.8, "200 K": 15.9, "298 K": 19.6, "600 K": 23.3, "1000 K": 24.3}, "isochoric_specific_heat_at_298_K_J_per_g_K": 0.382, "mean_on_site_force_constant_N_per_m": {"In": 252, "Mo": 456, "O": 196}, "rms_displacement_along_one_axis_at_298_K_Å": null, "rms_displacement_along_one_axis_at_0_K_Å": null, "rms_displacement_by_axis_at_298_K_Å": null}, "ground_state": {"method": "r²SCAN", "program": "dft", "energy_above_hull_meV_per_atom": 32, "magnetic_order": "none"}, "notes_on_the_results": {"notes": ["The optical frequencies at Γ are without the shift of the longitudinal modes, which takes none above the highest.", "The zone's boundary is listed only where a wave doubles the cell. The softest mode there has 74% of its kinetic energy on In, 13% on Mo and 13% on O, and moves the atoms mostly perpendicular to c.", "A mode at Γ or on the zone's boundary is too soft, beside the calculation's noise, to be sure of its frequency or that it's real, so the displacements are unsettled and may be far off, and the sums at 50 to 200 K are less sure than the rest."]}, "run_times": {"this_property": ["r²SCAN single point, 92 runs: from 9 s (19 atoms, 72 k-points) to 32 s (38 atoms, 36 k-points) on 16 vCPUs (AMD EPYC), summing to 33 min.", "r²SCAN DFPT permittivity and Born charges with their ground state (19 atoms, 81 k-points, further k-points of its own for the field's response): 20 s on 16 vCPUs (AMD EPYC).", "phonopy, phonon spectrum and thermal properties from given force constants (19 atoms): 8 s on 4 vCPUs (Intel Xeon).", "phonopy, phonon density of states from given force constants (19 atoms): 3 s on 4 vCPUs (Intel Xeon).", "phonopy, phonon dispersion from given force constants (19 atoms): 1 s on 4 vCPUs (Intel Xeon).", "Together these used 8.8 vCPU-hours."]}}